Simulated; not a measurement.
{"formula": "RbPbCuCl5", "space_group": "C2/c", "property": "Bader charges", "method": {"name": "r²SCAN+U+rVV10 (U = 3 eV on Cu), with Bader's analysis of the density", "program": "our DFT code", "known_error": "In our tests on over 100 crystals, our DFT code's and VASP's mean charges of an element differed by 0.01 e in the median, and by about 0.3 e at most, in perchlorates, where our DFT code's match a calculation with all the electrons."}, "notes": ["Sites are numbered by element in the order of the structure's list, and are given only where an element's atoms differ by 0.05 e or more.", "A Bader charge is not an oxidation state: in a salt it's usually smaller, and in an alloy it also counts how the atoms share the space.", "Our own script averages the atoms' charges, and gives any maximum of the density on a bond between two like atoms of a non-metal or metalloid to those atoms.", "The values leave out spin–orbit coupling.", "The remaining notes are on the crystal's structure and ground state.", "In our tests on five chlorides and bromides, the gap in r²SCAN with a U was up to 1.5 eV too narrow.", "r²SCAN+U+rVV10 can choose the wrong magnetic order, or give one to a crystal that really has none.", "Where Cu is beyond divalent, the gap and the moments can be false: r²SCAN with a U gave both to LaCuO₃, whose films are paramagnetic metals (Wang et al., arXiv:2504.07369, 2025)."], "values": {"mean_charges_e": {"Rb": 0.88, "Pb": 1.35, "Cu": 1.0, "Cl": -0.65}, "charges_of_unlike_sites_e": {"Cl1": -0.69, "Cl2": -0.64, "Cl3": -0.63}, "mean_basin_volumes_Å3": {"Rb": 29.0, "Pb": 24.2, "Cu": 13.9, "Cl": 34.2}}, "structure": {"cell": {"a": 8.243, "b": 12.846, "c": 9.851, "beta": 111.81}, "sites": [["Rb", "4e", 0, 0.3453, 0.25], ["Pb", "4a", 0, 0, 0], ["Cu", "4e", 0, 0.6778, 0.25], ["Cl", "4e", 0, 0.0989, 0.25], ["Cl", "8f", 0.0832, 0.2119, 0.6096], ["Cl", "8f", 0.1408, 0.4354, 0.9311]], "relaxed_in": "r²SCAN+U+rVV10 (U = 3 eV on Cu)", "starting_structure": "a calculated one from the Alexandria database"}, "ground_state": {"method": "r²SCAN+U+rVV10", "program": "our DFT code", "energy_above_hull_meV_per_atom": 92, "magnetic_order": "antiferromagnetic"}, "run_times": {"this_property": ["Our DFT code, r²SCAN+U+rVV10 single point with Bader charges (16 atoms, 100 k-points, spin-polarised): 2.0 min on 16 vCPUs (Intel Xeon)."]}}